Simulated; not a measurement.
{"formula": "Ba4TeSe2S", "space_group": "Imma", "property": "surface energy and band edges", "of": {"face": "(1 1 0)", "termination": "Ba4TeSe2S, with Ba4TeSe2S at 3.33 Å beneath it as cut"}, "method": {"name": "r²SCAN+rVV10 on a slab, with HSE06 for the band edges that are marked so", "program": "dft", "known_error": "In our tests on ten faces, ionisation energies were on average 0.4 eV off in HSE06 and 0.8 in r²SCAN, and up to 1.1 and 1.7 too low (MgO), and seven faces' affinities 0.3 and 0.4 eV off on average, and up to 0.9 and 1.2; the surface energy is untested."}, "notes": ["The band edges are the crystal's own, and leave out the face's states in the gap.", "The cut breaks 4.5 Ba–Se (3.27 to 3.37 Å), 2.3 Ba–S (3.30 Å) and 2.3 Ba–Te (3.40 Å) bonds per nm², for the two new faces together.", "The slab is bare and stoichiometric. A learned potential (PET-OMat) chose its cut and starting positions, from which r²SCAN+rVV10 relaxed it, with its middle held. A reconstruction may have been missed.", "The remaining notes are on the crystal's structure and ground state.", "The gap in r²SCAN+rVV10 is typically 20 to 30% too narrow, by our tests.", "With spin–orbit coupling a gap in r²SCAN+rVV10 is usually too narrow, so it needn't be nearer the real one than the gap without."], "values": {"surface_energy_J_per_m2": 0.4, "ionisation_energy_eV": 4.57, "electron_affinity_eV": 2.46, "ionisation_energy_hse06_eV": 4.81, "electron_affinity_hse06_eV": 2.24, "gap_at_face_eV": 2.0, "filled_surface_states_above_valence_top_eV": 0.11, "tensile_surface_stress_averaged_over_directions_N_per_m": 0.6, "outer_atoms_move_out_from_slab_middle_A": {"Ba": {"least": -0.2, "greatest": 0.04}, "Se": {"least": -0.13, "greatest": 0.01}, "Te": 0.23, "S": -0.21}}, "structure": {"cell": {"a": 9.42, "b": 9.427, "c": 13.33}, "sites": [["Ba", "8h", 0, 0.01, 0.747], ["Ba", "8i", 0.2448, 0.25, 0.5047], ["Te", "4c", 0.25, 0.25, 0.25], ["Se", "4a", 0, 0, 0], ["Se", "4d", 0.25, 0.25, 0.75], ["S", "4b", 0, 0, 0.5]], "relaxed_in": "r²SCAN+rVV10", "starting_structure": "a calculated one from the Alexandria database", "slab": {"atoms": 48, "thickness_A": 20.0, "surface_cell": {"a": 9.42, "b": 9.42, "gamma": 90.0}}}, "ground_state": {"method": "r²SCAN+rVV10", "program": "dft", "energy_above_hull_meV_per_atom": 32, "magnetic_order": "none"}, "notes_on_the_results": {"notes": ["The values leave out spin–orbit coupling, which takes the crystal's gap from 2.11 to 1.93 eV, and can move both band edges."]}, "run_times": {"this_property": ["The learned potential PET-OMat, first guess at the structure, which DFT may not use (16 atoms): 8 s on 4 vCPUs (Intel Xeon).", "The learned potential PET-OMat, screening and relaxations of candidate slabs, 3 runs (at most 128 atoms): from 33 s (1 face) to 2.4 min (12 faces) on 16 vCPUs (Intel Xeon), summing to 4.0 min.", "r²SCAN+rVV10 relaxation in a fixed cell, 8 runs (cell with vacuum): from 19 s (32 atoms, 4 k-points, 4 steps) to 67 s (80 atoms, 2 k-points, 6 steps) on 16 vCPUs (AMD EPYC), summing to 6.0 min.", "r²SCAN+rVV10 single point, 14 runs (cell with vacuum): from 14 s (32 atoms, 4 k-points) to 2.1 min (80 atoms, 6 k-points) on 16 vCPUs, summing to 11 min.", "r²SCAN+rVV10 single point, 4 runs: from 21 s (16 atoms, 36 k-points) to 40 s (32 atoms, 4 k-points, cell with vacuum) on 4 vCPUs (AMD EPYC), summing to 2.0 min.", "r²SCAN+rVV10 single point with band energies, 4 runs (cell with vacuum): from 54 s (48 atoms, 9 k-points, bands at 12 k-points) to 6.6 min (80 atoms, 6 k-points, bands at 14 k-points) on 16 vCPUs (AMD EPYC), summing to 14 min.", "r²SCAN+rVV10 single point with band energies (16 atoms, 16 k-points, bands at 1 k-point): 14 s on 4 vCPUs (AMD EPYC).", "HSE06 single point, 5 runs: from 19 s (16 atoms, 16 k-points) to 2.2 min (48 atoms, 2 k-points, cell with vacuum) on 16 vCPUs, summing to 6.8 min.", "Together these used 11 vCPU-hours.", "These runs were for 4 cuts of its faces together."]}}